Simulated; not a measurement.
{"formula": "Cs2LiMnCl6", "space_group": "C2/m", "property": "band gap", "method": {"name": "HSE06, without phonons or spin–orbit coupling", "program": "dft", "known_error": "In our tests on 44 magnetic insulators of 3d metals, HSE06 missed the measured gap, mostly an edge of absorption, by 0.7 eV on average, and was usually too wide."}, "notes": ["The least direct gap is taken within one spin.", "HSE06's band edges were sought on its k-mesh, at points where the ground state's bands lie at or near their edges, and where its own levels pointed to a narrower gap. So a place that symmetry doesn't fix is usually taken from those bands, and is only rough.", "HSE06 can hold up moments and open a false gap in a compound that is really a metal, as many with one d electron or a mixed valence are.", "Coordinates of k are in the reciprocal axes of the conventional cell.", "The remaining notes are on the crystal's structure and ground state.", "r²SCAN+U+rVV10 can choose the wrong magnetic order, or give one to a crystal that really has none."], "caution": "The crystal's structure or ground state is in some doubt; see the notes after the results.", "structure": {"cell": {"a": 12.533, "b": 7.021, "c": 6.028, "beta": 90.69}, "sites": [["Cs", "4i", 0.3278, 0, 0.753], ["Li", "2a", 0, 0, 0], ["Mn", "2c", 0, 0, 0.5], ["Cl", "4i", 0.1634, 0, 0.2457], ["Cl", "8j", 0.075, 0.2341, 0.726]], "relaxed_in": "r²SCAN+U+rVV10 (U = 1.7 eV on Mn)", "starting_structure": "a guess, made by putting other elements into another crystal's structure, and relaxing or resizing it with learned potentials"}, "values": {"band_gap_eV": 1.62, "gap_type": "indirect", "valence_top_at": "Γ", "conduction_bottom_at": "near k = (0.02, 0.5, 0.5)", "least_direct_gap_eV": 1.75, "least_direct_gap_at": "near k = (0, 0.41, 0.24)", "sizes_of_the_largest_moments_within_atomic_spheres_μB": {"Mn": 3.74}}, "ground_state": {"method": "r²SCAN+U+rVV10", "program": "dft", "energy_above_hull_meV_per_atom": 0, "band_gap_eV": 0.53, "magnetic_order": "ferromagnetic", "kind_of_order_is_decided_in_this_method": false}, "notes_on_the_results": {"notes": ["Both edges belong to the majority spin.", "The remaining notes are on the crystal's structure and ground state.", "The magnetic order is undecided, since the lowest states are too close to rank with confidence."]}, "run_times": {"this_property": ["HSE06 single point with band energies (10 atoms, 30 k-points, bands at 10 k-points, spin-polarised): 34 s on 16 vCPUs (Intel Xeon)."]}}